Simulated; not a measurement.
{"material": "ZrRuSi on GaN(0001)", "family": "contacts to nitride semiconductors", "design": {"semiconductor": "GaN", "face": "(0001)", "contact": "ZrRuSi"}, "name": "ZrRuSi on GaN(0001)", "semiconductor": "GaN", "semiconductor_face": "(0001)", "contact": "ZrRuSi", "contact_structure": "relaxed from COD 1527597", "contact_space_group": "P-62m", "spin": "none, so any magnetic order is left out", "terminating_element": null, "segregated_element": null, "method": "Periodic cells of alternating semiconductor and contact, each with two interfaces and its own orientation of the contact, which takes the strain. The learned potential PET-MAD chose each cell's endings and arrangement. Our DFT code then relaxed all but the semiconductor's middle in r²SCAN (PAW, 480 eV). A barrier joins r²SCAN's Fermi level to the bulk's HSE06 band edges through the electrostatic potential in that middle, with spin–orbit coupling in the valence edge. It is the named face's, and the interface energy is the mean of that face's and the opposite one's. The interface energy is against the bulk semiconductor and the strained contact, whose strain energy is the learned potential's, at the chemical potentials given, which are in the middle of any range that is left free, and against the pure element for any added atoms. That with no reservoir has each cell at the potentials that favour it least, of those that the two crystals allow. A relaxation has settled once its forces are under 0.12 eV/Å and the next step promises under 0.03 eV, or once they are under 0.35 eV/Å and two steps have gained under 0.03 eV.", "check_against_measurements": {"summary": "This method failed its comparison with measurements on such contacts. Against published electron barriers of 13 contacts on GaN and AlN, it was 1.16 eV off (root mean square), though studies of n-type and p-type layers differ by more than that among themselves. Within one study, the difference between two contacts was 1.00 eV off, which is worse than the 0.42 eV of predicting none. AlGaN₂, BN, most compounds and interface energies are unchecked. That comparison came before the search was made to favour stoichiometric faces, and a rerun of most of its cases was still worse than predicting none. The calculated gaps of GaN and AlN are 3.15 and 5.61 eV, against a measured 3.43 (Liu et al., MRS Proceedings) and 6.02 (Physical Review B 82, 075208, 2010). So these values are this method's, and aren't known to be a real contact's.", "properties": {}}, "notes": ["with one cell, the barrier is that of the arrangement found, and another search could give a different one", "on this polar face the barrier is rough, as the potential's slope in the semiconductor's middle is followed in a straight line to the face", "every interface is clean and at 0 K; the search lets the outer 3 to 4 Å of each crystal mix, which for a reactive metal can take up most or all of the contact, as that may be only 11 Å thick", "the search is short and can miss the lowest arrangement, and the barriers have no image lowering or band bending", "the k-mesh is shifted to leave out the zone's centre, so states at a band's very edge aren't sampled; a negative barrier means that the Fermi level lies in the band, and its size is rough", "VASP supplied the band edges' small steps from the k-mesh to the true extrema, and the spin–orbit shift", "in choosing the cells, any more or less N than a stoichiometric face has was priced at whichever end of the semiconductor's range of chemical potentials favours it least", "the search could add or remove outer atoms, so the element that meets the contact needn't be the one that usually ends this face"], "caution": "Some of these results are doubtful; see the notes after them.", "electron_barrier_eV": 1.35, "hole_barrier_eV": 1.8, "hse06_band_gap_eV": 3.15, "interface_energy_J_per_m2": 0.35, "interface_energy_with_no_reservoir_J_per_m2": 1.92, "values_are": "means over the cells", "cells_without_a_result": 0, "barrier_standard_error_eV": 0.27, "barrier_standard_error_is": "from the 0.27 eV by which such a contact's cells usually scatter", "chemical_potentials_against_the_elements_eV": {"Ga": -0.65, "N": -0.65, "Zr": -0.99, "Ru": -0.99, "Si": -0.99}, "cells": [{"contact_face": "(0001)", "contact_strains_percent": [-4.5, -4.5], "area_angstrom2": 35.2, "formula": "Ga32N35Ru9Si10Zr12", "electron_barrier_eV": 1.35, "hole_barrier_eV": 1.8, "interface_energy_J_per_m2": 0.35, "rough_electron_barrier_at_the_opposite_face_eV": 0.05, "k_mesh": [6, 6, 1], "largest_force_eV_per_angstrom": 0.025, "relaxation_settled": true, "thickest_mixed_layer_angstrom": 0.0, "contact_atoms": 31, "contact_atoms_over_3.6_angstrom_from_the_semiconductors": 19, "structure_from_the_learned_potential": {"lattice_angstrom": [[6.377, 0.0, 0.0], [-3.188, 5.523, 0.0], [1.578, -0.925, 35.5]], "species": ["Si", "Si", "Ru", "Ru", "Ru", "Zr", "Zr", "Zr", "Si", "N", "N", "N", "N", "Ga", "Ga", "Ga", "Ga", "N", "N", "N", "N", "Ga", "Ga", "Ga", "Ga", "N", "N", "N", "N", "Ga", "Ga", "Ga", "Ga", "N", "N", "N", "N", "Ga", "Ga", "Ga", "Ga", "N", "N", "N", "N", "Ga", "Ga", "Ga", "Ga", "N", "N", "N", "N", "Ga", "Ga", "Ga", "Ga", "N", "N", "N", "N", "Ga", "Ga", "Ga", "Ga", "N", "Ga", "Ga", "N", "N", "Ga", "N", "Ga", "N", "N", "N", "Zr", "Zr", "Zr", "Si", "Si", "Si", "Ru", "Ru", "Ru", "Zr", "Zr", "Zr", "Si", "Si", "Si", "Ru", "Ru", "Ru", "Zr", "Zr", "Zr", "Si"], "cartesian_positions_angstrom": [[1.602, 4.603, -14.787], [1.602, 0.92, -14.786], [3.221, 2.761, -14.472], [-0.804, 1.405, -14.477], [-0.805, 4.12, -14.478], [1.216, 2.767, -12.826], [3.384, 5.189, -12.825], [3.39, 0.33, -12.825], [4.79, 2.763, -12.656], [-1.589, 2.761, -10.807], [1.585, 2.762, -10.688], [-3.178, 5.51, -10.687], [3.201, 0.011, -10.687], [3.17, 1.856, -10.037], [-1.566, 4.616, -10.037], [0.004, 1.814, -10.037], [1.599, 4.602, -10.03], [3.198, 1.851, -8.115], [-1.587, 4.593, -8.115], [-0.007, 1.843, -8.115], [1.597, 4.603, -8.105], [3.195, 0.003, -7.452], [1.594, 2.765, -7.452], [3.191, 5.52, -7.452], [-1.591, 2.763, -7.437], [0.003, 0.0, -5.518], [4.784, 2.762, -5.51], [0.001, 5.524, -5.518], [1.594, 2.76, -5.518], [1.596, 4.603, -4.861], [3.188, 1.841, -4.858], [-1.592, 4.605, -4.858], [0.003, 1.84, -4.858], [1.594, 4.602, -2.917], [3.188, 1.841, -2.917], [-1.594, 4.602, -2.917], [0.0, 1.841, -2.917], [0.0, 0.0, -2.277], [4.783, 2.761, -2.277], [0.0, 5.522, -2.277], [1.594, 2.761, -2.277], [0.0, 0.0, -0.32], [4.783, 2.761, -0.32], [0.0, 5.522, -0.32], [1.594, 2.761, -0.32], [1.594, 4.602, 0.32], [3.188, 1.841, 0.32], [-1.594, 4.602, 0.32], [0.0, 1.841, 0.32], [1.594, 4.602, 2.277], [3.188, 1.841, 2.277], [-1.594, 4.602, 2.277], [0.0, 1.841, 2.277], [0.0, 0.0, 2.917], [4.783, 2.761, 2.917], [0.0, 5.522, 2.917], [1.594, 2.761, 2.917], [0.003, -0.011, 4.88], [4.77, 2.762, 4.88], [-0.002, 5.522, 4.878], [1.599, 2.77, 4.88], [1.586, 4.614, 5.517], [3.181, 1.829, 5.517], [-1.582, 4.603, 5.518], [-0.002, 1.84, 5.455], [-0.004, 1.838, 7.389], [-3.168, 5.549, 8.039], [4.791, 2.727, 8.036], [1.584, 4.628, 7.498], [-1.569, 4.594, 7.497], [1.555, 2.766, 8.034], [3.166, 1.818, 7.496], [3.186, -0.001, 8.308], [1.344, 2.774, 9.984], [4.882, 2.534, 9.986], [0.137, 0.203, 9.992], [-1.54, 4.466, 10.934], [1.669, 4.713, 10.923], [3.041, 1.848, 10.925], [-0.005, 1.842, 10.747], [3.177, 3.675, 12.918], [-0.003, 5.514, 12.918], [0.774, 0.498, 13.049], [4.822, 1.825, 13.046], [0.755, 3.176, 13.035], [1.803, 4.979, 14.884], [2.74, 1.832, 14.881], [-1.381, 4.217, 14.88], [-0.011, 1.841, 15.04], [-0.009, 5.515, 16.837], [3.182, 3.676, 16.836], [0.771, 3.185, 16.968], [4.806, 1.834, 16.968], [0.77, 0.482, 16.965], [1.818, 5.001, 18.782], [2.711, 1.836, 18.784], [-1.37, 4.193, 18.787], [-0.013, 1.836, 18.981]]}, "structure_relaxed_in_r2scan": {"lattice_angstrom": [[6.377, 0.0, 0.0], [-3.188, 5.523, 0.0], [1.575, -0.92, 35.514]], "species": ["Si", "Si", "Ru", "Ru", "Ru", "Zr", "Zr", "Zr", "Si", "N", "N", "N", "N", "Ga", "Ga", "Ga", "Ga", "N", "N", "N", "N", "Ga", "Ga", "Ga", "Ga", "N", "N", "N", "N", "Ga", "Ga", "Ga", "Ga", "N", "N", "N", "N", "Ga", "Ga", "Ga", "Ga", "N", "N", "N", "N", "Ga", "Ga", "Ga", "Ga", "N", "N", "N", "N", "Ga", "Ga", "Ga", "Ga", "N", "N", "N", "N", "Ga", "Ga", "Ga", "Ga", "N", "Ga", "Ga", "N", "N", "Ga", "N", "Ga", "N", "N", "N", "Zr", "Zr", "Zr", "Si", "Si", "Si", "Ru", "Ru", "Ru", "Zr", "Zr", "Zr", "Si", "Si", "Si", "Ru", "Ru", "Ru", "Zr", "Zr", "Zr", "Si"], "cartesian_positions_angstrom": [[1.599, 4.585, -14.776], [1.577, 0.915, -14.768], [3.201, 2.741, -14.483], [-0.819, 1.381, -14.479], [-0.81, 4.119, -14.537], [1.2, 2.771, -12.81], [3.377, 5.177, -12.805], [3.38, 0.318, -12.841], [4.786, 2.768, -12.682], [-1.596, 2.762, -10.79], [1.575, 2.755, -10.672], [-3.175, 5.513, -10.671], [3.19, 0.019, -10.679], [3.171, 1.858, -10.048], [-1.568, 4.608, -10.046], [-0.012, 1.819, -10.044], [1.591, 4.604, -10.06], [3.194, 1.849, -8.102], [-1.589, 4.594, -8.102], [-0.009, 1.842, -8.101], [1.595, 4.602, -8.101], [3.194, 0.002, -7.461], [1.591, 2.765, -7.462], [3.188, 5.518, -7.462], [-1.594, 2.762, -7.443], [-0.001, 0.001, -5.513], [4.78, 2.763, -5.503], [-0.003, 5.526, -5.512], [1.591, 2.762, -5.513], [1.592, 4.604, -4.866], [3.184, 1.843, -4.863], [-1.596, 4.606, -4.863], [-0.002, 1.841, -4.864], [1.594, 4.602, -2.917], [3.188, 1.841, -2.917], [-1.594, 4.602, -2.917], [0.0, 1.841, -2.917], [0.0, 0.0, -2.277], [4.783, 2.761, -2.277], [0.0, 5.522, -2.277], [1.594, 2.761, -2.277], [0.0, 0.0, -0.32], [4.783, 2.761, -0.32], [0.0, 5.522, -0.32], [1.594, 2.761, -0.32], [1.594, 4.602, 0.32], [3.188, 1.841, 0.32], [-1.594, 4.602, 0.32], [0.0, 1.841, 0.32], [1.594, 4.602, 2.277], [3.188, 1.841, 2.277], [-1.594, 4.602, 2.277], [0.0, 1.841, 2.277], [0.0, 0.0, 2.917], [4.783, 2.761, 2.917], [0.0, 5.522, 2.917], [1.594, 2.761, 2.917], [0.005, -0.007, 4.864], [4.771, 2.762, 4.864], [-0.002, 5.524, 4.865], [1.597, 2.773, 4.865], [1.588, 4.617, 5.525], [3.179, 1.832, 5.525], [-1.583, 4.601, 5.527], [-0.001, 1.842, 5.464], [0.003, 1.839, 7.387], [-3.158, 5.55, 8.059], [4.796, 2.72, 8.056], [1.598, 4.63, 7.482], [-1.572, 4.586, 7.486], [1.559, 2.774, 8.049], [3.168, 1.831, 7.482], [3.19, 0.001, 8.303], [1.337, 2.798, 9.987], [4.885, 2.521, 9.993], [0.15, 0.207, 10.005], [-1.546, 4.447, 10.972], [1.682, 4.734, 10.944], [3.018, 1.865, 10.955], [-0.001, 1.854, 10.777], [3.155, 3.682, 12.948], [-0.017, 5.516, 12.959], [0.741, 0.519, 13.03], [4.816, 1.824, 13.058], [0.737, 3.156, 13.024], [1.764, 4.944, 14.942], [2.742, 1.834, 14.922], [-1.404, 4.233, 14.916], [-0.021, 1.819, 15.061], [-0.031, 5.514, 16.878], [3.165, 3.672, 16.877], [0.751, 3.185, 16.976], [4.792, 1.83, 16.972], [0.751, 0.483, 16.984], [1.806, 5.009, 18.821], [2.688, 1.835, 18.813], [-1.376, 4.185, 18.816], [-0.027, 1.826, 19.012]]}}], "notes_on_the_results": {"notes": ["in cell 1 the two interfaces together hold much more N than the semiconductor's formula gives, as the search could add and remove atoms; a real contact with less N to draw on could have another barrier", "the search could add or remove atoms at the chemical potentials given, as if from a reservoir, and the interface energy includes what that gained; had the two crystals been their only source, with pure elements left over, the same cells would give 1.92 J/m², or less if those elements reacted in turn"]}, "run_times": ["structure search with the learned potential PET-MAD, 2 runs (98 to 193 atoms): 350 to 1,538 s each on 16 vCPUs (AMD EPYC, Intel Xeon).", "r²SCAN relaxation in our DFT code (98 atoms): 71 s on 16 vCPUs (AMD EPYC).", "r²SCAN single point in our DFT code (98 atoms): 620 s on 16 vCPUs (Intel Xeon)."]}